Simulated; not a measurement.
{"formula": "YCoRh2Ga4", "space_group": "R-3m", "property": "orbital make-up of the electronic states", "method": {"name": "r²SCAN, with Löwdin's projections of the states", "program": "our DFT code", "known_error": "In our tests on 61 crystals, our DFT code and VASP agreed within 0.05 eV on a centre and 1 point on a share nine times in ten, but another choice of orbitals often changes a share by 10 to 60% of itself, and typically moves a centre by 0.1 eV, or by 0.3 for an early metal's d and 0.7 for a metal's p."}, "notes": ["Our DFT code projects the states on free atoms' orbitals, made orthogonal by Löwdin's method, and our own script averages over energy, so counts and shares are approximate.", "A shell's centre is the mean energy of the middle 80% of its filled states, over all its element's atoms, and its marks are the means around their 10% and 90% points. Its count includes its share of the bonds, so a formally empty shell has one too.", "Energies are from the Fermi level, and states are counted down to −12 eV, or −17 for Y 4d, Ga 4s and Ga 4p. A shell may have gaps between its marks, so its centre is a mean and needn't be a level. Weight in a distant band can pull a mark far out, and the centre too.", "Densities of states are of both spins, and are converged to about 5%, except beside narrow peaks and in dips. Those at the Fermi level are averaged over about 0.1 eV, so beside a steep edge they take in its tail.", "The rest of the states lies in shells that aren't named, such as most elements' outer s, or in no orbital, as between the atoms. Most metals' empty p shells aren't projected on, so their neighbours' counts and shares take in part of that weight.", "The d shell of Y is wide enough to take in part of the neighbours' states, so its weight in the filled states and at the Fermi level can be too high.", "The remaining notes are on the crystal's structure and ground state.", "r²SCAN puts the magnetic metals Cr, Fe and Co too low in energy beside many of their compounds, so one that has been made can seem unstable, most of all where that element is among its competing phases.", "A non-collinear magnetic order, of which none was calculated, may be lower.", "r²SCAN can give a metal moments that are too large, or that the real one lacks, and can choose the wrong order."], "structure": {"cell": {"a": 4.149, "c": 25.545}, "sites": [["Y", "3a", 0, 0, 0], ["Co", "3b", 0, 0, 0.5], ["Rh", "6c", 0, 0, 0.2346], ["Ga", "6c", 0, 0, 0.1341], ["Ga", "6c", 0, 0, 0.4024]], "relaxed_in": "r²SCAN", "starting_structure": "a calculated one from the Alexandria database"}, "values": {"filled_shells": {"Y 4d": {"electrons_per_atom": 2.1, "centre_eV": -2.1, "lower_mark_eV": -6.4, "upper_mark_eV": -0.3}, "Co 3d": {"electrons_per_atom": 7.9, "centre_eV": -1.91, "lower_mark_eV": -3.9, "upper_mark_eV": -0.7}, "Rh 4d": {"electrons_per_atom": 8.4, "centre_eV": -2.78, "lower_mark_eV": -5.1, "upper_mark_eV": -1.2}, "Ga 4s": {"electrons_per_atom": 1.1, "centre_eV": -7.18, "lower_mark_eV": -9.8, "upper_mark_eV": -3.2}, "Ga 4p": {"electrons_per_atom": 2.2, "centre_eV": -3.68, "lower_mark_eV": -8.1, "upper_mark_eV": -0.8}}, "states_at_the_fermi_level_per_eV_per_atom": 0.4, "mean_states_per_eV_per_atom_in_ranges_from_the_fermi_level": {"−1.5 to 0 eV": 0.7, "−0.3 to 0 eV": 0.48, "0 to 0.3 eV": 0.35, "0 to 1.5 eV": 0.44}, "shares_at_the_fermi_level_percent": {"Ga 4p": 29, "Rh 4d": 28, "Co 3d": 18, "Y 4d": 17, "Ga 4s": 2, "the rest": 5}, "states_at_the_fermi_level_per_eV_per_atom_of_its_element": {"Y 4d": 0.55, "Co 3d": 0.57, "Rh 4d": 0.45, "Ga 4s": 0.018, "Ga 4p": 0.23}}, "ground_state": {"method": "r²SCAN", "program": "our DFT code", "energy_above_hull_meV_per_atom": 83, "magnetic_order": "antiferromagnetic"}, "notes_on_the_results": {"notes": ["Within 1.5 eV of the Fermi level the density of states, per eV and atom and averaged over about 0.1 eV, is highest (1.16) at −1.25 eV. Within 1.5 eV of the Fermi level it is lowest (0.34) at +0.15 eV."]}, "run_times": {"this_property": ["Our DFT code, r²SCAN single point with density of states (16 atoms, 180 k-points, 1,280-point k-mesh for the density of states, spin-polarised): 2.7 min on 16 vCPUs (Intel Xeon)."]}}